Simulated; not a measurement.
{"formula": "Zr5Co4Ni", "space_group": "P4/mmm", "property": "magnetic ground state among collinear orders", "method": {"name": "r²SCAN", "program": "dft", "known_error": "On metals of V to Ni other than oxides and halides in our tests, it told rightly whether a magnet has a net moment or is an antiferromagnet in 82 of 96, made strong magnets' net moments 14% too large on average, and gave moments to 13 of 22 that have no magnetic order. Its competing phases and elements may have used any of our builds. Put on one zero, their energies agreed within 0.13 meV per atom in nine of ten, but about one magnetic run in fifty ended in another state."}, "notes": ["The moments are spins alone, and a site's is that within a sphere whose radius is about 0.4 of its atom's shortest bond.", "A label such as Zr1 counts that element's sites, in the structure's order.", "r²SCAN puts the magnetic metals Cr, Fe and Co too low in energy beside many of their compounds, so one that has been made can seem unstable, most of all where that element is among its competing phases.", "Plain r²SCAN's moments in the antiferromagnetic metals that we tested were about right where the measured ones are large, but 1 to 2 μB too high where those are about 2 μB or less. Plain r²SCAN also gives moments, small or large, to many metals that have no magnetic order."], "caution": "Some of these results are doubtful; see the notes after them.", "values": {"magnetic_order": "antiferromagnetic", "kind_of_order_is_decided_in_this_method": true, "net_moment_μB_per_formula_unit": 0.0, "site_moments_μB": {"Zr1": [0.21, -0.21], "Zr2": [0.21, -0.21], "Zr3": [0.12, -0.12], "Co1": [1.49, -1.49], "Co2": [1.54, -1.54]}, "list_of_orders": [{"order": "the ground state's order (spins opposed in none of the Co2–Co2 pairs at 3.20 Å, none of the Co1–Co1 pairs at 3.20 Å, none of the Co1–Co2 pairs at 3.23 Å and 1/5 of the Co2–Co2 pairs at 6.41 Å)", "energy_meV_per_magnetic_atom": -4.9}, {"order": "parallel spins (0.2 μB on Ni)", "energy_meV_per_magnetic_atom": 0}, {"order": "spins opposed in none of the Co2–Co2 pairs at 3.20 Å, none of the Co1–Co1 pairs at 3.20 Å, half of the Co1–Co2 pairs at 3.23 Å and 1/5 of the Co2–Co2 pairs at 6.41 Å", "energy_meV_per_magnetic_atom": 2.4}, {"order": "spins opposed in all of the Co2–Ni pairs at 3.20 Å, none of the Co2–Co2 pairs at 3.20 Å, 1/5 of the Co1–Co1 pairs at 3.20 Å, none of the Co1–Co2 pairs at 3.23 Å and none of the Co2–Co2 pairs at 6.41 Å (0.2 μB on Ni)", "energy_meV_per_magnetic_atom": 12.8}]}, "structure": {"cell": {"a": 3.208, "c": 16.02}, "sites": [["Zr", "1a", 0, 0, 0], ["Zr", "2g", 0, 0, 0.1999], ["Zr", "2g", 0, 0, 0.4003], ["Co", "2h", 0.5, 0.5, 0.0998], ["Co", "2h", 0.5, 0.5, 0.3006], ["Ni", "1d", 0.5, 0.5, 0.5]], "relaxed_in": "r²SCAN", "starting_structure": "a calculated one from the Materials Project"}, "ground_state": {"method": "r²SCAN", "program": "dft", "energy_above_hull_meV_per_atom": 32}, "notes_on_the_results": {"notes": ["By their coarse meshes of k-points, the list's energies can be several meV off.", "Spins are parallel out to 5.56 Å, and opposed in all of the Co2–Co2 pairs at 6.39 Å and in none of the Co1–Co2 pairs at 6.42 Å.", "This is the lowest state found from 28 collinear starts. The list's distances and energies, per Co, are from rougher runs with fewer k-points, on the structure relaxed from parallel spins. With the two compared states relaxed and with the full k-points, this state lies 7.2 meV per Co below parallel spins. The list leaves out further states, from +6.1 up."]}}